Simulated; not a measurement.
{"formula": "Sc2I2Cl", "space_group": "C2/m", "property": "band gap", "method": {"name": "HSE06, without phonons or spin–orbit coupling, but for the values that name the coupling", "program": "dft", "known_error": "In our tests on 150 semiconductors to which it gave 1 to 4 eV, HSE06 missed the measured gap by 0.3 eV on average, and was up to about 1 eV too narrow in ionic ones."}, "notes": ["HSE06's band edges were sought on its k-mesh, at points where the ground state's bands lie at or near their edges, and where its own levels pointed to a narrower gap. So a place that symmetry doesn't fix is usually taken from those bands, and is only rough.", "The change that spin–orbit coupling makes to the gap is from HSE06 made self-consistent with it.", "Coordinates of k are in the reciprocal axes of the conventional cell."], "caution": "The crystal's structure or ground state is in some doubt; see the notes after the results.", "structure": {"cell": {"a": 17.217, "b": 3.77, "c": 10.749, "beta": 116.21}, "sites": [["Sc", "4i", 0.0535, 0, 0.2385], ["Sc", "4i", 0.4084, 0, -0.0168], ["I", "4i", 0.128, 0, 0.8317], ["I", "4i", 0.3872, 0, 0.5394], ["Cl", "4i", 0.183, 0, 0.1931]], "relaxed_in": "r²SCAN+rVV10", "starting_structure": "a calculated one from the Open Quantum Materials Database"}, "values": {"band_gap_eV": 1.03, "gap_type": "indirect", "valence_top_at": "Γ", "conduction_bottom_at": "near k = (0.01, 0.44, −0.5)", "least_direct_gap_eV": 1.37, "least_direct_gap_at": "zone-boundary point k = (1, 0, 0)", "band_gap_with_spin_orbit_eV": 1.02, "least_direct_gap_with_spin_orbit_eV": 1.36}, "ground_state": {"method": "r²SCAN+rVV10", "program": "dft", "energy_above_hull_meV_per_atom": 6, "band_gap_eV": 0.62, "band_gap_with_spin_orbit_eV": 0.62, "magnetic_order": "none"}, "notes_on_the_results": {"notes": ["The remaining notes are on the crystal's structure and ground state.", "The crystal's relaxation moved far from the starting structure."]}, "run_times": {"this_property": ["HSE06 single point with band energies, 2 runs (10 atoms): 17 s (24 k-points, bands at 1 k-point) and 23 s (60 k-points, bands at 5 k-points) on 16 vCPUs.", "HSE06+SOC single point with band energies (10 atoms, 24 k-points, bands at 1 k-point): 2.0 min on 32 vCPUs (Intel Xeon).", "Together these used 75 vCPU-minutes."]}}